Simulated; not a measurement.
{"formula": "CoMnCrO4", "space_group": "Imma", "property": "altermagnetism and spin splitting", "method": {"name": "r²SCAN+U (U = 2.3 eV on Co, 1.7 eV on Mn and 1 eV on Cr)", "program": "dft", "known_error": "Its classing of a given order agreed with a second analysis for all 137 antiferromagnets in our tests, so it is as sure as the calculated order and structure."}, "notes": ["These values belong to the calculated collinear order, which may well not be the real one, and another order would have others.", "The remaining notes are on the crystal's structure and ground state.", "In our tests on oxides, the gap in r²SCAN with a U missed measured ones by 0.5 eV on average, and was about as often too wide as too narrow.", "r²SCAN+U can choose the wrong magnetic order, or give one to a crystal that really has none."], "caution": "The crystal's structure or ground state is in some doubt; see the notes after the results.", "values": {"is_altermagnet": false, "largest_spin_moment_within_a_sphere_μB": 3.96, "best_other_order_less_best_altermagnet_meV_per_magnetic_atom": -4.3}, "structure": {"cell": {"a": 5.86, "b": 5.899, "c": 8.348}, "sites": [["Co", "4c", 0.25, 0.25, 0.25], ["Mn", "4e", 0, 0.25, 0.6244], ["Cr", "4a", 0, 0, 0], ["O", "8h", 0, 0.0333, 0.2379], ["O", "8i", 0.2253, 0.25, 0.0182]], "relaxed_in": "r²SCAN+U (U = 2.3 eV on Co, 1.7 eV on Mn and 1 eV on Cr)", "starting_structure": "a calculated one from the Materials Project"}, "ground_state": {"method": "r²SCAN+U", "program": "dft", "energy_above_hull_meV_per_atom": 75, "magnetic_order": "antiferromagnetic"}, "notes_on_the_results": {"notes": ["In the calculated order, spins are opposed in all of the Cr–Cr pairs at 2.95 Å and in half of the Cr–Mn pairs at 3.44 Å. The real crystal's pattern can be another.", "It isn't an altermagnet, since a translation takes one spin's atoms to the other's, which makes the two spins' bands the same at every k-point. Of the orders that were searched, the best altermagnet lies 4.3 meV per Mn or Cr atom higher. That compares the best order of each sort on the structure and k-points of the search's rougher runs, and so leaves out what each gains by relaxing.", "The remaining notes are on the crystal's structure and ground state.", "In its magnetic order, a distortion shifts atoms by up to 0.01 Å, which is averaged out in the structure that is given."]}}